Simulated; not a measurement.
{"formula": "Ba3Si6O12N2", "space_group": "P-3", "property": "surface energy and band edges", "of": {"face": "(0 0 0 1)", "termination": "half a plane of Ba, with Ba at 0.66 Å and 3 O at 1.11 Å beneath it as cut"}, "method": {"name": "r²SCAN on a slab, with HSE06 for the band edges that are marked so", "program": "dft", "known_error": "In our tests on ten faces, ionisation energies were on average 0.4 eV off in HSE06 and 0.8 in r²SCAN, and up to 1.1 and 1.7 too low (MgO), and seven faces' affinities 0.3 and 0.4 eV off on average, and up to 0.9 and 1.2; the surface energy is untested."}, "notes": ["The band edges are the crystal's own, and leave out the face's states in the gap.", "The cut leaves half of one plane on each side, and a face that ends in a whole plane can have very different values.", "The cut breaks 18.4 Ba–O (2.75 to 2.81 Å) bonds per nm², for the two new faces together.", "The slab is bare and stoichiometric. A learned potential (PET-OMat) chose its cut and starting positions, from which r²SCAN relaxed it, with its middle held. A reconstruction may have been missed.", "The remaining notes are on the crystal's structure and ground state.", "The gap in r²SCAN is typically 20 to 30% too narrow, by our tests."], "caution": "Some of these results are doubtful; see the notes after them.", "values": {"surface_energy_J_per_m2": 0.9, "ionisation_energy_eV": 4.48, "electron_affinity_eV": -0.85, "ionisation_energy_hse06_eV": 5.19, "electron_affinity_hse06_eV": -1.16, "filled_surface_states_above_valence_top_eV": 0.1, "tensile_surface_stress_averaged_over_directions_N_per_m": 0.7, "outer_atoms_move_out_from_slab_middle_A": {"Ba": -0.64}}, "structure": {"cell": {"a": 7.521, "c": 6.487}, "sites": [["Ba", "1a", 0, 0, 0], ["Ba", "2d", "1/3", "2/3", 0.102], ["Si", "6g", 0.1713, 0.4068, 0.6103], ["O", "6g", 0.0154, 0.3178, 0.4101], ["O", "6g", 0.0615, 0.3607, 0.8283], ["N", "2d", "1/3", "2/3", 0.5647]], "relaxed_in": "r²SCAN", "starting_structure": "a calculated one from the Materials Project", "slab": {"atoms": 138, "thickness_A": 19.5, "surface_cell": {"a": 7.52, "b": 13.03, "gamma": 90.0}}}, "ground_state": {"method": "r²SCAN", "program": "dft", "energy_above_hull_meV_per_atom": 0, "magnetic_order": "none"}, "notes_on_the_results": {"notes": ["Those differ slightly, which adds to the error of any difference between the runs, and can by itself fail a check.", "The slab's lowest empty level lies 1.4 eV below the crystal's conduction band. It isn't counted as a state of the face, since it is bound by under 0.7 eV, if at all, and so probably spreads into the vacuum."]}, "run_times": {"this_property": ["The learned potential PET-OMat, first guess at the structure, which DFT may not use (23 atoms): 18 s on 4 vCPUs (Intel Xeon).", "The learned potential PET-OMat, screening and relaxations of candidate slabs, 3 runs (at most 128 atoms): from 2.8 min (1 face) to 11 min (15 faces) on 16 vCPUs, summing to 18 min.", "r²SCAN relaxation in a fixed cell, 6 runs (cell with vacuum): from 21 s (46 atoms, 9 k-points, 6 steps) to 2.3 min (138 atoms, 4 k-points, 10 steps) on 16 vCPUs, summing to 7.4 min.", "r²SCAN single point, 9 runs: from 13 s (46 atoms, 24 k-points) to 66 s (138 atoms, 6 k-points, cell with vacuum) on 16 vCPUs (AMD EPYC), summing to 5.5 min.", "r²SCAN single point, 3 runs: from 22 s (23 atoms, 48 k-points) to 41 s (46 atoms, 4 k-points, cell with vacuum) on 4 vCPUs (AMD EPYC), summing to 89 s.", "r²SCAN single point with band energies, 3 runs (cell with vacuum): from 70 s (69 atoms, 12 k-points, bands at 20 k-points) to 2.8 min (138 atoms, 6 k-points, bands at 17 k-points) on 16 vCPUs (AMD EPYC), summing to 6.8 min.", "r²SCAN single point with band energies, 2 runs (23 atoms, bands at 1 k-point): 10 s (18 k-points) and 11 s (36 k-points) on 4 vCPUs (AMD EPYC).", "HSE06 single point with band energies (23 atoms, 18 k-points, bands at 1 k-point): 18 s on 16 vCPUs (AMD EPYC).", "HSE06 single point (92 atoms, 4 k-points, cell with vacuum): 3.0 min on 16 vCPUs (AMD EPYC).", "HSE06 single point, 2 runs (cell with vacuum): 8.9 min (46 atoms, 4 k-points) and 27 min (92 atoms, 2 k-points) on 16 vCPUs (AMD EPYC).", "Together these used 21 vCPU-hours.", "These runs were for 3 cuts of its faces together."]}}